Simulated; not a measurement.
{"formula": "La3V2N6", "space_group": "I4/mmm", "property": "phonon spectrum", "method": {"name": "harmonic phonons by finite displacements in r²SCAN", "program": "The DFT code for the forces and phonopy 4.13 for the interpolation, with our own scripts for the force constants and sums", "known_error": "In our tests on crystals that r²SCAN makes metals without moments, the entropy at 298 K was typically 2% from the measured one and at worst 13% too low (13 crystals), the highest optical frequency at Γ, without any longitudinal shift, typically 4% and at worst 14% (14), and the zone's boundary wasn't tested."}, "notes": ["The force constants are from frozen waves at 4 distinct wavevectors, on a superlattice that is at least 7 Å across.", "The electrons are smeared by 0.15 eV, which weakens any anomaly that comes from the Fermi surface.", "On a superlattice under 10 Å across the displacements may be off by 5% or more, since it has few of the long waves on which they rest.", "The sums over the modes are given whether or not the crystal survives to each temperature, and leave out anharmonicity, thermal expansion and the electrons' part.", "The k-points can move a metal's low modes far: in our tests a denser mesh raised one by half in one metal, and made a large imaginary one real in another.", "An instability that the Fermi surface causes between the calculated wavevectors could be missed, as could a weak one to a uniform strain.", "The Debye temperature is that of a Debye spectrum with the same mean frequency, and can lie far from the usual one, which rests on the sound waves.", "The dispersion's lines are in the reciprocal axes of the conventional cell, and run from Γ up to the wave that doubles the primitive cell. A point with * is interpolated, which is least sure for the lowest branches, and can make a real mode imaginary. On a superlattice under 10 Å across, a low mode with * can be off by half or more, as one was in our test of HfVGe.", "Wavevectors q are in the reciprocal axes of the conventional cell."], "values": {"has_imaginary_modes": false, "highest_frequency_cm-1": 761, "optical_frequencies_at_gamma_cm-1": [88, 88, 109, 109, 150, 174, 195, 195, 196, 206, 206, 237, 262, 262, 271, 271, 331, 331, 338, 352, 352, 369, 496, 509, 557, 557, 559, 559, 641, 742], "frequencies_at_zone_boundary_cm-1": {"q = (0, 0, 1)": [51, 51, 58, 58, 96, 101, 115, 115, 180, 199, 199, 201, 201, 214, 240, 261, 261, 273, 273, 333, 337, 337, 346, 346, 373, 484, 499, 556, 556, 560, 560, 627, 750], "q = (1/2, 1/2, 0)": [106, 107, 119, 123, 136, 141, 149, 150, 158, 194, 194, 216, 240, 240, 243, 293, 309, 364, 364, 368, 368, 426, 426, 436, 436, 473, 477, 576, 607, 644, 647, 751, 761], "q = (1/2, 0, 1/2)": [109, 114, 118, 119, 122, 122, 133, 141, 150, 176, 177, 219, 227, 229, 249, 277, 277, 323, 339, 423, 434, 442, 450, 461, 467, 470, 471, 509, 544, 616, 618, 676, 698]}, "dispersion_cm-1": {"(ζ, 0, 0)": {"ζ = 0": [0, 0, 0, 88, 88, 109, 109, 150, 174, 195, 195, 196, 206, 206, 237, 262, 262, 271, 271, 331, 331, 338, 352, 352, 369, 496, 509, 557, 557, 559, 559, 641, 742], "ζ = 1/2*": [109, 114, 118, 119, 121, 123, 132, 140, 151, 176, 177, 220, 227, 230, 248, 277, 277, 323, 339, 424, 433, 443, 450, 460, 468, 469, 471, 511, 543, 616, 618, 676, 699], "ζ = 1": [51, 51, 58, 58, 96, 101, 115, 115, 180, 199, 199, 201, 201, 214, 240, 261, 261, 273, 273, 333, 337, 337, 346, 346, 373, 484, 499, 556, 556, 560, 560, 627, 750]}, "(ζ, ζ, 0)": {"ζ = 0": [0, 0, 0, 88, 88, 109, 109, 150, 174, 195, 195, 196, 206, 206, 237, 262, 262, 271, 271, 331, 331, 338, 352, 352, 369, 496, 509, 557, 557, 559, 559, 641, 742], "ζ = 1/4*": [69, 94, 111, 117, 123, 123, 132, 138, 145, 199, 229, 229, 230, 260, 268, 296, 302, 337, 339, 347, 351, 396, 401, 462, 462, 500, 507, 508, 517, 623, 623, 673, 710], "ζ = 1/2": [106, 107, 119, 123, 136, 141, 149, 150, 158, 194, 194, 216, 240, 240, 243, 293, 309, 364, 364, 368, 368, 426, 426, 436, 436, 473, 477, 576, 607, 644, 647, 751, 761]}, "(0, 0, ζ)": {"ζ = 0": [0, 0, 0, 88, 88, 109, 109, 150, 174, 195, 195, 196, 206, 206, 237, 262, 262, 271, 271, 331, 331, 338, 352, 352, 369, 496, 509, 557, 557, 559, 559, 641, 742], "ζ = 1/2*": [28, 28, 53, 77, 77, 113, 113, 134, 178, 196, 196, 203, 204, 204, 240, 261, 261, 272, 272, 333, 333, 335, 350, 350, 371, 490, 504, 557, 557, 560, 560, 633, 746], "ζ = 1": [51, 51, 58, 58, 96, 101, 115, 115, 180, 199, 199, 201, 201, 214, 240, 261, 261, 273, 273, 333, 337, 337, 346, 346, 373, 484, 499, 556, 556, 560, 560, 627, 750]}}, "density_of_states": {"bin_width_cm-1": 40, "percent_of_modes": [0, 2, 12, 13, 2, 11, 6, 8, 5, 6, 7, 6, 5, 3, 3, 4, 2, 2, 2, 0]}, "mean_frequency_cm-1": 327, "mean_frequency_by_element_cm-1": {"La": 133, "V": 303, "N": 431}, "debye_temperature_of_the_mean_frequency_K": 626, "widest_gap_cm-1": 0, "zero_point_energy_meV_per_atom": 60.7, "vibrational_free_energy_meV_per_atom": {"50 K": 61, "100 K": 59, "200 K": 49, "298 K": 31, "600 K": -61, "1000 K": -239}, "vibrational_entropy_J_per_K_mol_atoms": {"50 K": 1.3, "100 K": 5.3, "200 K": 13.8, "298 K": 21.1, "600 K": 36.4, "1000 K": 48.6}, "isochoric_heat_capacity_J_per_K_mol_atoms": {"50 K": 3.2, "100 K": 8.7, "200 K": 16.1, "298 K": 19.8, "600 K": 23.4, "1000 K": 24.4}, "isochoric_specific_heat_at_298_K_J_per_g_K": 0.362, "mean_on_site_force_constant_N_per_m": {"La": 167, "V": 329, "N": 173}, "rms_displacement_along_one_axis_at_298_K_Å": {"La": 0.065, "V": 0.061, "N": 0.077}, "rms_displacement_along_one_axis_at_0_K_Å": {"La": 0.032, "V": 0.037, "N": 0.057}, "rms_displacement_by_axis_at_298_K_Å": {"La": {"c": 0.063, "perpendicular to c": 0.066}, "V": {"c": 0.057, "perpendicular to c": 0.063}, "N": {"c": 0.077, "perpendicular to c": 0.077}}}, "structure": {"cell": {"a": 3.898, "c": 20.021}, "sites": [["La", "2a", 0, 0, 0], ["La", "4e", 0, 0, 0.1774], ["V", "4e", 0, 0, 0.3964], ["N", "4e", 0, 0, 0.3071], ["N", "8g", 0, 0.5, 0.0872]], "relaxed_in": "r²SCAN", "starting_structure": "a measured one from the Crystallography Open Database"}, "ground_state": {"method": "r²SCAN", "program": "dft", "energy_above_hull_meV_per_atom": 0, "magnetic_order": "none"}, "notes_on_the_results": {"notes": ["The zone's boundary is listed only where a wave doubles the cell. The softest mode there has 70% of its kinetic energy on La, 15% on V and 14% on N, and moves the atoms mostly perpendicular to c. La moves furthest.", "The spectrum has no gap wider than 6 cm⁻¹."]}, "run_times": {"this_property": ["r²SCAN single point (11 atoms, 512 k-points): 32 s on 4 vCPUs (Intel Xeon).", "r²SCAN single point, 33 runs: from 12 s (11 atoms, 512 k-points) to 2.0 min (22 atoms, 256 k-points) on 16 vCPUs, summing to 40 min.", "phonopy, phonon spectrum and thermal properties from given force constants (11 atoms): 2 s on 4 vCPUs (AMD EPYC).", "phonopy, phonon density of states from given force constants (11 atoms): 2 s on 4 vCPUs (AMD EPYC).", "phonopy, phonon dispersion from given force constants (11 atoms): 2 s on 4 vCPUs (AMD EPYC).", "Together these used 11 vCPU-hours."]}}